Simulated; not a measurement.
{"formula": "Ba6NSe2I3", "space_group": "C2/m", "property": "relaxed structure and formation energy", "method": {"name": "r²SCAN+rVV10", "program": "dft"}, "notes": ["A learned potential took the relaxation's first steps, and DFT finished it. No distortion of lower symmetry was looked for, except any that an order of spins or orbitals brings, so the crystal may be unstable against one.", "The values with spin–orbit coupling rest on a further run, with no atom moved. All the others leave it out.", "The hull is built from a list of measured and predicted phases of these elements, in the same method. Most of those were relaxed by a learned potential and then loosely by DFT, which in a few left the potential's cell as it was.", "The states at the Fermi level are averaged over about 0.1 eV.", "A label such as Ba1 counts that element's sites, in the structure's order.", "Our list of phases has no other structure of this formula, so none was compared."], "structure": {"cell": {"a": 7.907, "b": 13.632, "c": 8.479, "beta": 107.95}, "sites": [["Ba", "4i", 0.2305, 0, 0.7936], ["Ba", "8j", 0.2131, 0.1482, 0.196], ["N", "2a", 0, 0, 0], ["Se", "4g", 0, 0.335, 0], ["I", "2d", 0, 0.5, 0.5], ["I", "4h", 0, 0.1787, 0.5]], "relaxed_in": "r²SCAN+rVV10", "before_relaxation": {"source": "a calculated one from the Alexandria database", "space_group": "C2/m", "cell": {"a": 8.005, "b": 13.823, "c": 8.662, "beta": 107.85}, "sites": [["Ba", "4i", 0.232, 0, 0.7985], ["Ba", "8j", 0.2138, 0.1489, 0.1953], ["N", "2a", 0, 0, 0], ["Se", "4g", 0, 0.3343, 0], ["I", "2d", 0, 0.5, 0.5], ["I", "4h", 0, 0.1752, 0.5]]}}, "values": {"formation_energy_eV_per_atom": -1.768, "energy_above_hull_meV_per_atom": 26, "cohesive_energy_eV_per_atom": 4.09, "band_gap_eV": 0.0, "states_at_fermi_level_per_eV_per_atom": 0.45, "unenhanced_sommerfeld_coefficient_mJ_per_K2_per_mol_of_atoms": 1.07, "density_g_per_cm3": 5.26, "volume_Å3_per_atom": 36.23, "magnetic_order": "none", "formation_energy_with_spin_orbit_eV_per_atom": -1.762, "band_gap_with_spin_orbit_eV": 0.0, "states_at_fermi_level_with_spin_orbit_per_eV_per_atom": 0.45, "dimensions_of_bonding": 3, "is_polar": false, "nearest_neighbours_Å": {"Ba–N": 2.82, "Ba–Se": 3.21, "Ba–I": 3.5}, "neighbours": {"Ba1": "1 N at 2.89 Å, 2 Se at 3.22 Å and 3 I (2 at 3.56 and 1 at 3.74 Å) [BaNSe₂I₃ octahedron, angles 79 to 98°]", "Ba2": "1 N at 2.82 Å, 2 Se at 3.21 and 3.22 Å and 3 I (1 at 3.50, 1 at 3.51 and 1 at 3.71 Å) [BaNSe₂I₃ octahedron, angles 75 to 101°]", "N": "6 Ba (4 at 2.82 and 2 at 2.89 Å)", "Se": "6 Ba (2 at 3.21 and 4 at 3.22 Å)", "I1": "6 Ba (4 at 3.50 and 2 at 3.74 Å)", "I2": "6 Ba (2 at 3.51, 2 at 3.56 and 2 at 3.71 Å)"}, "shortest_distances_of_other_pairs_Å": {"Ba–Ba": 3.94}, "lowest_mixture_of_other_formulas": [{"formula": "Ba3NI3", "space_group": "C2/m", "share_of_atoms": 0.506, "formation_energy_eV_per_atom": -1.707, "structure_is_from": "OQMD"}, {"formula": "Ba6Se5I", "space_group": "C2/m", "share_of_atoms": 0.4, "formation_energy_eV_per_atom": -2.275, "structure_is_from": "Alexandria"}, {"formula": "Ba", "share_of_atoms": 0.05}, {"formula": "Ba3N", "space_group": "P6_3/mcm", "share_of_atoms": 0.044, "formation_energy_eV_per_atom": -0.48, "structure_is_from": "the Materials Project"}], "energy_above_that_mixture_meV_per_atom": 26}, "notes_on_the_results": {"notes": ["Through its 1 N, 2 Se and 3 I, each Ba shares edges with 12 Ba, and corners with 6 Ba (Ba–N/Se/I–Ba 166 to 180°).", "The formation energy is relative to bcc Ba, N₂ molecules, trigonal Se and solid I₂.", "No moments survive from a start with parallel spins."], "on_the_method": {"known_error": "On compounds with a large volume per atom in our tests, it missed measured formation enthalpies by 0.06 eV per atom and volumes by 1.7% on average. Its competing phases and elements may have used any of our builds. Put on one zero, their energies agreed within 0.13 meV per atom in nine of ten, but about one magnetic run in fifty ended in another state."}}, "run_times": {"relaxation_and_ground_state": ["The learned potential PET-MAD, first guess at the structure, which DFT may not use (12 atoms): 14 s on 4 vCPUs (AMD EPYC).", "r²SCAN+rVV10 single point (12 atoms, 3×3×3 k-mesh, spin-polarised): 31 s on 4 vCPUs (Intel Xeon).", "r²SCAN+rVV10 single point, 2 runs (12 atoms, 84 k-points, light settings): 9 s and 40 s (spin-polarised) on 16 vCPUs (Intel Xeon).", "r²SCAN+rVV10 relaxation, 2 runs (12 atoms): 34 s (100 k-points, 5 steps) and 65 s (192 k-points, 2 steps) on 16 vCPUs (Intel Xeon).", "r²SCAN+rVV10 single point with band energies (12 atoms, 5×5×5 k-mesh, bands at 196 k-points): 31 s on 16 vCPUs (Intel Xeon).", "r²SCAN+rVV10 single point with density of states (12 atoms, 45 k-points, 360-point k-mesh for the density of states): 23 s on 16 vCPUs (Intel Xeon).", "r²SCAN+rVV10+SOC single point with density of states (12 atoms, 45 k-points, 360-point k-mesh for the density of states): 77 s on 16 vCPUs (Intel Xeon).", "Together these used 77 vCPU-minutes."]}}